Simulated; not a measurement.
{"formula": "Bi3In4S10", "space_group": "P-1", "property": "point defect", "of": {"defect": "F on S's site", "site": ["S", "2i", 0.3763, 0.4563, 0.67]}, "method": {"name": "HSE06 supercell at one k-point, with the atoms held where r²SCAN left them after a search in PBEsol, and corrected for its size", "program": "VASP 6.6.1, with our DFT code for the band gap and the permittivities, and pydefect 0.10.1 for the correction"}, "notes": ["Charges from +1 to −1 were calculated, in a supercell of 136 atoms whose images lie 14.0 Å apart. There, at one mean-value k-point, away from Γ, VASP relaxed 13 defect structures with PBEsol, and then, with r²SCAN, the best at each charge that the defect held. A relaxation stops, often at its first step in the second functional, once it is predicted to gain under 4 meV more in the first or 8 meV in the second, and that gain is counted. One that runs out of steps may have up to 50 meV left. The size correction (after Kumagai and Oba) uses a static permittivity of 32 to 62 by axis. Of three sites it is on the one that is lowest at a charge of +1, by 0.04 and 0.13 eV in PBEsol. Its other charges were started only there, and on another site its levels may differ. Of the 40 sites that S has, only three were calculated.", "Only the nearest neighbours are listed, so longer bonds may be left out.", "The remaining notes are on the crystal's structure and ground state.", "Without spin–orbit coupling, the gap in r²SCAN of a compound of Pb, Bi or Po can be far wider than the real one, as it is in PbTe and Bi₂Te₃.", "With spin–orbit coupling a gap in r²SCAN is usually too narrow, so it needn't be nearer the real one than the gap without."], "caution": "Some of these results are doubtful; see the notes after them.", "structure": {"cell": {"a": 7.705, "b": 11.677, "c": 17.923, "alpha": 82.18, "beta": 89.96, "gamma": 89.96}, "sites": [["Bi", "2i", 0.0764, 0.247, 0.1163], ["Bi", "2i", 0.1242, 0.4443, 0.8117], ["Bi", "2i", 0.1271, 0.3099, 0.3659], ["Bi", "2i", 0.3276, 0.751, 0.8837], ["Bi", "2i", 0.3748, 0.5397, 0.1894], ["Bi", "2i", 0.3763, 0.6893, 0.6342], ["In", "2i", 0.1254, 0.0892, 0.7618], ["In", "2i", 0.125, 0.4026, 0.5798], ["In", "2i", 0.1248, 0.957, 0.4153], ["In", "2i", 0.1286, 0.8754, 0.0598], ["In", "2i", 0.3745, 0.0435, 0.5842], ["In", "2i", 0.375, 0.5993, 0.4199], ["In", "2i", 0.3759, 0.9161, 0.2372], ["In", "2i", 0.3786, 0.1277, 0.9457], ["S", "2i", 0.1198, 0.2622, 0.9715], ["S", "2i", 0.1198, 0.4789, 0.1022], ["S", "2i", 0.1225, 0.0453, 0.2725], ["S", "2i", 0.1244, 0.6678, 0.7405], ["S", "2i", 0.1252, 0.1859, 0.6188], ["S", "2i", 0.125, 0.6173, 0.5235], ["S", "2i", 0.1253, 0.8974, 0.5603], ["S", "2i", 0.1249, 0.9797, 0.9133], ["S", "2i", 0.1261, 0.7807, 0.1971], ["S", "2i", 0.1268, 0.543, 0.3305], ["S", "2i", 0.3686, 0.5193, 0.8976], ["S", "2i", 0.3702, 0.7327, 0.0278], ["S", "2i", 0.3723, 0.9556, 0.7275], ["S", "2i", 0.3753, 0.1028, 0.4391], ["S", "2i", 0.3747, 0.2196, 0.8069], ["S", "2i", 0.3753, 0.3836, 0.4767], ["S", "2i", 0.3765, 0.0178, 0.0863], ["S", "2i", 0.3756, 0.3215, 0.257], ["S", "2i", 0.3763, 0.4563, 0.67], ["S", "2i", 0.3756, 0.8163, 0.3804]], "relaxed_in": "r²SCAN", "starting_structure": "a calculated one from the Materials Project"}, "values": {"host_band_gap_eV": 1.58, "stable_charges": [1, -1], "further_charges_may_be_stable": true, "transition_levels": [{"charges": "+1/-1", "above_valence_band_eV": 1.51, "below_conduction_band_eV": 0.07}]}, "ground_state": {"method": "r²SCAN", "program": "our DFT code", "energy_above_hull_meV_per_atom": 9, "magnetic_order": "none"}, "notes_on_the_results": {"notes": ["VASP then ran HSE06 on three of the defect's structures and on the perfect cell, with the atoms held. Those are the states that were stable in r²SCAN or might become so, and the hybrid hasn't tested any other charge. The valence-band top is the perfect cell's highest level, moved by r²SCAN's step from its k-point to the true top, and the gap of 1.6 eV is HSE06's by our DFT code. These values leave out spin–orbit coupling, which narrows the ground state's gap by 0.28 eV.", "As the Fermi level rises through the gap, the defect's charge goes from +1 to −1. (+1/−1) lies 1.51 eV above the valence-band top and 0.07 eV below the conduction-band bottom. It takes more than one electron at once, but there the charge 0 lies 0.07 eV higher, so near that a negative U isn't shown.", "Counting from the valence-band top, the study from r²SCAN's energies, in the same gap, has (+1/−1) at 1.47 eV.", "At a charge of +1, it has 2 In at 2.21 Å, where S had 2 In at 2.65 Å and 3 Bi at 2.71 to 3.19 Å (of which 3 Bi are now 3.81 to 3.97 Å away), and lies 0.7 Å off the site, and one Bi atom has moved 0.8 Å away from the defect's site. At a charge of −1, it has 1 In at 2.39 Å and 2 Bi at 2.40 to 2.57 Å, where S had 2 In at 2.65 Å and 3 Bi at 2.71 to 3.19 Å (of which 1 Bi is now 3.25 Å away and 1 In is now 3.39 Å away), and lies 1.1 Å off the site, and one In atom has moved 1.0 Å towards the defect's site.", "The level (+1/−1) lies so near the conduction-band bottom that the charge −1 may not be stable.", "The remaining notes are on the crystal's structure and ground state.", "The crystal's relaxation began in space group P1 with 68 atoms in the primitive cell, and ended within 0.03 Å of the higher symmetry of space group P-1.", "The ground state's band edges weren't searched for again with spin–orbit coupling, so its gap with that may be too wide."], "on_the_method": {"known_error": "Twenty donors' levels were 0.13 eV from measured ones on average, but the eight deeper than 0.1 eV were 0.3 off and the worst 1.2."}}, "run_times": {"this_property": ["Our DFT code, r²SCAN single point, 2 runs (68 atoms): 26 s (8 k-points) and 80 s (30 k-points) on 16 vCPUs (Intel Xeon).", "Our DFT code, HSE06 single point with band energies (68 atoms, 4 k-points, bands at 3 k-points): 3.8 h on 32 vCPUs (Intel Xeon).", "Our DFT code, r²SCAN single point with band energies (68 atoms, 18 k-points, bands at 4 k-points): 94 s on 16 vCPUs (Intel Xeon).", "Our DFT code, r²SCAN DFPT Γ-point phonons, permittivity and Born charges with their ground state (68 atoms, 12 k-points, further k-points of its own for the field's response): 79 min on 16 vCPUs (Intel Xeon).", "pydefect, finite-size charge corrections, 23 runs: 2 to 10 s each on 4 vCPUs, summing to 69 s.", "Its runs, timed or not, include those on the perfect crystal, and the semilocal search for the defect's structures."]}}